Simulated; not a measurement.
{"material": "BaTiO₃/PbTiO₃ on PbTiO₃(001)", "family": "junctions of perovskite oxides", "design": {"substrate": "PbTiO3", "face": "001", "first": "BaTiO3", "second": "PbTiO3"}, "junction": "BaTiO₃/PbTiO₃ on PbTiO₃(001)", "structure": "perovskite", "substrate": "PbTiO₃", "face": "(001)", "method": {"program": "dft", "version": "0.2.0 for most permittivities and relaxations of superlattices", "settings": "PAW at 520 eV. Each layer is relaxed in r²SCAN as a strained bulk crystal. Its band edges are those of a dielectric-dependent hybrid, which is PBE0 with its share of exact exchange set once to the inverse of the layer's electronic permittivity in r²SCAN. r²SCAN adds the shifts from a finer k-mesh and from spin–orbit coupling. The potentials at the atoms of an r²SCAN superlattice line up the two layers, whose middles are held while the interfaces relax, and the barriers are the mean of its two interfaces'."}, "check_against_measurements": {"summary": "The barrier for holes was compared with five measured junctions (Schafranek et al., 2011; Treske et al., 2015; Baniecki et al., 2017; Kim et al., 2019; Hoffmann et al., 2026), which are too few for a verdict. Two of the five are photoemission values that their authors think 0.3 and 0.4 eV too small, and two more junctions were left out since laboratories disagree. Its mean error was 0.58 eV in a value, more than the measured values' mean size of 0.34 eV, and 0.43 eV in a change between two junctions, which beats predicting no change (0.73 eV) only through one of the five. Two barriers calculated as 1.1 eV were measured as 0.16 and 0.30 eV, and one calculated as −0.54 eV as 0.15 eV. HSE06, which hadn't been chosen beforehand, did better on the same five, with 0.37 eV in a value and 0.16 eV in a change. The barrier for electrons did worse than predicting no change, with a mean error of 1.2 eV on six junctions, whose values were derived from valence offsets and gaps, or from tunnelling fits that their authors call underestimates (Kim et al., 2017 and 2019; Cho et al., 2021). Alloys and the gaps are unchecked.", "properties": {"barrier for holes": {"bar": "missed, with too few cases, an error in a change of 0.43 eV, against a bar of 0.35 and 0.73 for predicting no change, and an error in a value of 0.58 eV, against a bar of 0.17", "least_change_taken_as_resolved": "0.75 eV"}}, "failed": {"barrier for electrons": "an error in a change of 0.83 eV, against a bar of 0.13 and 0.27 for predicting no change"}}, "warnings": "An alloy is one small ordered cell, the interfaces are undoped, and the atoms don't vibrate. Whether a layer could be grown, or would relax its strain, separate or take another structure, is untested. Each bulk layer keeps a centre of inversion, so a ferroelectric is calculated unpolarised. The superlattice's free planes can polarise. In five junctions with a titanate, barring their moves in the plane changed the r²SCAN line-up by up to 0.05 eV. Relaxed in the DFT code's r²SCAN, eleven alloys' lattice constants lay from 0.1% below to 0.8% above the interpolated ones, so an alloy's strains can be out by that much. Two B cations in equal amounts are in rock-salt order, whose gap may be far from a random alloy's. The layers share an AO plane at one interface and a BO₂ plane at the other, and the barriers are the mean of the two. Those planes leave no charge even where the cations' valences differ, so any electron gas is left out.", "definitions": "The barrier for electrons is the second layer's conduction edge less the first's, and that for holes is the first's valence edge less the second's. Of the four methods, the last is the result, and the only one that the check against measurements speaks of. The substrate only sets the lattice in the plane. Strain is positive under tension, against a lattice that in an alloy is interpolated linearly between calculated ones.", "barriers_from_the_first_layer_into_the_second_eV": {"r²SCAN": {"electrons": 0.192, "holes": -0.486}, "HSE06": {"electrons": 0.267, "holes": -0.81}, "dielectric-dependent hybrid": {"electrons": 0.139, "holes": -0.847}, "that hybrid with spin–orbit coupling": {"electrons": 0.11, "holes": -0.841}}, "calculated_alignment": "staggered (type II)", "layers": [{"material": "BaTiO₃", "is_an_ordered_model_of_an_alloy": false, "strains_along_the_cell_vectors_in_the_plane_percent": [-1.5, -1.5], "principal_strains_in_the_plane_percent": [-1.5, -1.5], "strain_along_the_growth_percent": 1.13, "mean_bonds_A": {"Ti–O": 1.985}, "mean_B_O_B_angles_degrees": {"in the plane": 180.0, "across the plane": 180.0}, "electronic_permittivity_r2scan": 6.02, "share_of_exact_exchange": 0.166, "orbitals_of_the_edges_r2scan": {"valence": {"O 2p": 1.0}, "conduction": {"Ti 3d": 1.0}}, "gap_eV": {"r²SCAN": 2.163, "HSE06": 3.224, "dielectric-dependent hybrid": 3.209, "that hybrid with spin–orbit coupling": 3.198}, "structure_before_relaxing_A": {"symbols": ["O", "O", "O", "O", "O", "O", "O", "O", "O", "O", "O", "O", "Ti", "Ti", "Ti", "Ti", "Ba", "Ba", "Ba", "Ba"], "cell": [[5.564, 0.0, 0.0], [0.0, 5.564, 0.0], [0.0, 0.0, 8.060996]], "positions": [[1.2519, 1.5301, -0.201547], [4.0339, 1.2519, 0.201547], [1.5301, 4.3121, -0.201547], [4.3121, 4.0339, 0.201547], [0.278169, 0.0, 2.015249], [2.503831, 2.782, 2.015249], [1.2519, 1.5301, 4.232046], [4.0339, 1.2519, 3.828951], [1.5301, 4.3121, 4.232046], [4.3121, 4.0339, 3.828951], [-0.278169, 0.0, 6.045747], [3.060169, 2.782, 6.045747], [0.0, 0.0, 0.0], [2.782, 2.782, 0.0], [0.0, 0.0, 4.030498], [2.782, 2.782, 4.030498], [2.782, 0.0, 2.015249], [0.0, 2.782, 2.015249], [2.782, 0.0, 6.045747], [0.0, 2.782, 6.045747]]}, "structure_after_relaxing_A": {"symbols": ["O", "O", "O", "O", "O", "O", "O", "O", "O", "O", "O", "O", "Ti", "Ti", "Ti", "Ti", "Ba", "Ba", "Ba", "Ba"], "cell": [[5.564, 0.0, 0.0], [0.0, 5.564, 0.0], [0.0, 0.0, 8.078322]], "positions": [[1.391002, 1.391025, 8.078313], [4.173002, 1.390975, 9e-06], [1.390998, 4.173025, 8.078313], [4.172998, 4.172975, 9e-06], [-4e-05, -4e-06, 2.01958], [2.78204, 2.781996, 2.01958], [1.391002, 1.391025, 4.03917], [4.173002, 1.390975, 4.039152], [1.390998, 4.173025, 4.03917], [4.172998, 4.172975, 4.039152], [5.56404, 4e-06, 6.058741], [2.78196, 2.782004, 6.058741], [-0.0, 0.0, 0.0], [2.782, 2.782, 0.0], [-0.0, 0.0, 4.039161], [2.782, 2.782, 4.039161], [2.781977, 3.2e-05, 2.01958], [2.3e-05, 2.782032, 2.01958], [2.782023, -3.2e-05, 6.058741], [-2.3e-05, 2.781968, 6.058741]]}}, {"material": "PbTiO₃", "is_an_ordered_model_of_an_alloy": false, "strains_along_the_cell_vectors_in_the_plane_percent": [0.0, 0.0], "principal_strains_in_the_plane_percent": [-0.0, -0.0], "strain_along_the_growth_percent": -0.04, "mean_bonds_A": {"Ti–O": 1.969}, "mean_B_O_B_angles_degrees": {"in the plane": 175.1, "across the plane": 173.2}, "electronic_permittivity_r2scan": 7.59, "share_of_exact_exchange": 0.132, "orbitals_of_the_edges_r2scan": {"valence": {"O 2p": 0.735, "Pb 6s": 0.264}, "conduction": {"Ti 3d": 0.999}}, "gap_eV": {"r²SCAN": 1.869, "HSE06": 2.681, "dielectric-dependent hybrid": 2.5, "that hybrid with spin–orbit coupling": 2.467}, "structure_before_relaxing_A": {"symbols": ["O", "O", "O", "O", "O", "O", "O", "O", "O", "O", "O", "O", "Ti", "Ti", "Ti", "Ti", "Pb", "Pb", "Pb", "Pb"], "cell": [[5.564, 0.0, 0.0], [0.0, 5.564, 0.0], [0.0, 0.0, 7.869]], "positions": [[1.2519, 1.5301, -0.196717], [4.0339, 1.2519, 0.196717], [1.5301, 4.3121, -0.196717], [4.3121, 4.0339, 0.196717], [0.278211, 0.0, 1.96725], [2.503789, 2.782, 1.96725], [1.2519, 1.5301, 4.131217], [4.0339, 1.2519, 3.737783], [1.5301, 4.3121, 4.131217], [4.3121, 4.0339, 3.737783], [-0.278211, 0.0, 5.90175], [3.060211, 2.782, 5.90175], [0.0, 0.0, 0.0], [2.782, 2.782, 0.0], [0.0, 0.0, 3.9345], [2.782, 2.782, 3.9345], [2.782, 0.0, 1.96725], [0.0, 2.782, 1.96725], [2.782, 0.0, 5.90175], [0.0, 2.782, 5.90175]]}, "structure_after_relaxing_A": {"symbols": ["O", "O", "O", "O", "O", "O", "O", "O", "O", "O", "O", "O", "Ti", "Ti", "Ti", "Ti", "Pb", "Pb", "Pb", "Pb"], "cell": [[5.564, 0.0, 0.0], [0.0, 5.564, 0.0], [0.0, 0.0, 7.865504]], "positions": [[1.386644, 1.395378, 7.780727], [4.168644, 1.386622, 0.084777], [1.395356, 4.177378, 7.780727], [4.177356, 4.168622, 0.084777], [0.11745, 0.000307, 1.966376], [2.66455, 2.782307, 1.966376], [1.386644, 1.395378, 4.017528], [4.168644, 1.386622, 3.847975], [1.395356, 4.177378, 4.017528], [4.177356, 4.168622, 3.847975], [5.44655, -0.000307, 5.899128], [2.89945, 2.781693, 5.899128], [-0.0, 0.0, 0.0], [2.782, 2.782, 0.0], [-0.0, 0.0, 3.932752], [2.782, 2.782, 3.932752], [2.786169, -0.000458, 1.966376], [-0.004169, 2.781542, 1.966376], [2.777831, 0.000458, 5.899128], [0.004169, 2.782458, 5.899128]]}}], "superlattice": {"thicknesses_A": {"BaTiO₃": 22.2, "PbTiO₃": 25.6}, "atoms_held": [1, 3, 6, 8, 11, 14, 17, 20, 23, 26, 29, 31, 34, 36, 39, 42, 45, 48, 51, 53, 56, 59, 63, 66, 70, 73, 76, 79, 82, 85, 89, 92, 95, 98, 102, 105, 108, 111, 115, 118], "structure_before_relaxing_A": {"symbols": ["O", "O", "O", "O", "O", "O", "O", "O", "O", "O", "O", "O", "O", "O", "O", "O", "O", "O", "O", "O", "O", "O", "O", "O", "O", "O", "O", "O", "O", "O", "O", "O", "O", "Ti", "Ti", "Ti", "Ti", "Ti", "Ti", "Ti", "Ti", "Ti", "Ti", "Ti", "Ba", "Ba", "Ba", "Ba", "Ba", "Ba", "Ba", "Ba", "Ba", "Ba", "Ba", "O", "O", "O", "O", "O", "O", "O", "O", "O", "O", "O", "O", "O", "O", "O", "O", "O", "O", "O", "O", "O", "O", "O", "O", "O", "O", "O", "O", "O", "O", "O", "O", "O", "O", "O", "O", "O", "O", "O", "Ti", "Ti", "Ti", "Ti", "Ti", "Ti", "Ti", "Ti", "Ti", "Ti", "Ti", "Ti", "Ti", "Pb", "Pb", "Pb", "Pb", "Pb", "Pb", "Pb", "Pb", "Pb", "Pb", "Pb", "Pb", "Pb"], "cell": [[5.564, 0.0, 0.0], [0.0, 5.564, 0.0], [0.0, 0.0, 47.778274]], "positions": [[1.391002, 1.391025, 47.778265], [1.391002, 1.391025, 8.078313], [1.391002, 1.391025, 16.156635], [4.173002, 1.390975, 8.078331], [4.173002, 1.390975, 16.156653], [1.390998, 4.173025, 47.778265], [1.390998, 4.173025, 8.078313], [1.390998, 4.173025, 16.156635], [4.172998, 4.172975, 8.078331], [4.172998, 4.172975, 16.156653], [5.56396, 5.563996, 2.01958], [5.56396, 5.563996, 10.097902], [5.56396, 5.563996, 18.176224], [2.78204, 2.781996, 2.01958], [2.78204, 2.781996, 10.097902], [2.78204, 2.781996, 18.176224], [1.391002, 1.391025, 4.03917], [1.391002, 1.391025, 12.117492], [1.391002, 1.391025, 20.195814], [4.173002, 1.390975, 4.039152], [4.173002, 1.390975, 12.117474], [4.173002, 1.390975, 20.195796], [1.390998, 4.173025, 4.03917], [1.390998, 4.173025, 12.117492], [1.390998, 4.173025, 20.195814], [4.172998, 4.172975, 4.039152], [4.172998, 4.172975, 12.117474], [4.172998, 4.172975, 20.195796], [4e-05, 4e-06, 6.058741], [4e-05, 4e-06, 14.137063], [2.78196, 2.782004, 6.058741], [2.78196, 2.782004, 14.137063], [2.78196, 2.782004, 22.215385], [0.0, 0.0, 0.0], [0.0, 0.0, 8.078322], [0.0, 0.0, 16.156644], [2.782, 2.782, 8.078322], [2.782, 2.782, 16.156644], [0.0, 0.0, 4.039161], [0.0, 0.0, 12.117483], [0.0, 0.0, 20.195805], [2.782, 2.782, 4.039161], [2.782, 2.782, 12.117483], [2.782, 2.782, 20.195805], [2.781977, 3.2e-05, 2.01958], [2.781977, 3.2e-05, 10.097902], [2.781977, 3.2e-05, 18.176224], [2.3e-05, 2.782032, 2.01958], [2.3e-05, 2.782032, 10.097902], [2.3e-05, 2.782032, 18.176224], [2.782023, 5.563968, 6.058741], [2.782023, 5.563968, 14.137063], [5.563977, 2.781968, 6.058741], [5.563977, 2.781968, 14.137063], [5.563977, 2.781968, 22.215385], [1.386644, 1.395378, 24.096985], [1.386644, 1.395378, 31.962489], [1.386644, 1.395378, 39.827993], [4.168644, 1.386622, 24.266539], [4.168644, 1.386622, 32.132043], [4.168644, 1.386622, 39.997547], [4.168644, 1.386622, 0.084777], [1.395356, 4.177378, 24.096985], [1.395356, 4.177378, 31.962489], [1.395356, 4.177378, 39.827993], [4.177356, 4.168622, 24.266539], [4.177356, 4.168622, 32.132043], [4.177356, 4.168622, 39.997547], [4.177356, 4.168622, 0.084777], [0.11745, 0.000307, 26.148138], [0.11745, 0.000307, 34.013642], [0.11745, 0.000307, 41.879146], [2.66455, 2.782307, 26.148138], [2.66455, 2.782307, 34.013642], [2.66455, 2.782307, 41.879146], [1.386644, 1.395378, 28.19929], [1.386644, 1.395378, 36.064794], [1.386644, 1.395378, 43.930298], [4.168644, 1.386622, 28.029737], [4.168644, 1.386622, 35.895241], [4.168644, 1.386622, 43.760745], [1.395356, 4.177378, 28.19929], [1.395356, 4.177378, 36.064794], [1.395356, 4.177378, 43.930298], [4.177356, 4.168622, 28.029737], [4.177356, 4.168622, 35.895241], [4.177356, 4.168622, 43.760745], [5.44655, 5.563693, 22.215386], [5.44655, 5.563693, 30.08089], [5.44655, 5.563693, 37.946394], [5.44655, 5.563693, 45.811898], [2.89945, 2.781693, 30.08089], [2.89945, 2.781693, 37.946394], [2.89945, 2.781693, 45.811898], [0.0, 0.0, 24.181762], [0.0, 0.0, 32.047266], [0.0, 0.0, 39.91277], [2.782, 2.782, 24.181762], [2.782, 2.782, 32.047266], [2.782, 2.782, 39.91277], [2.782, 2.782, 0.0], [0.0, 0.0, 28.114514], [0.0, 0.0, 35.980018], [0.0, 0.0, 43.845522], [2.782, 2.782, 28.114514], [2.782, 2.782, 35.980018], [2.782, 2.782, 43.845522], [2.786169, 5.563542, 26.148138], [2.786169, 5.563542, 34.013642], [2.786169, 5.563542, 41.879146], [5.559831, 2.781542, 26.148138], [5.559831, 2.781542, 34.013642], [5.559831, 2.781542, 41.879146], [2.777831, 0.000458, 22.215386], [2.777831, 0.000458, 30.08089], [2.777831, 0.000458, 37.946394], [2.777831, 0.000458, 45.811898], [0.004169, 2.782458, 30.08089], [0.004169, 2.782458, 37.946394], [0.004169, 2.782458, 45.811898]]}, "structure_after_relaxing_A": {"symbols": ["O", "O", "O", "O", "O", "O", "O", "O", "O", "O", "O", "O", "O", "O", "O", "O", "O", "O", "O", "O", "O", "O", "O", "O", "O", "O", "O", "O", "O", "O", "O", "O", "O", "Ti", "Ti", "Ti", "Ti", "Ti", "Ti", "Ti", "Ti", "Ti", "Ti", "Ti", "Ba", "Ba", "Ba", "Ba", "Ba", "Ba", "Ba", "Ba", "Ba", "Ba", "Ba", "O", "O", "O", "O", "O", "O", "O", "O", "O", "O", "O", "O", "O", "O", "O", "O", "O", "O", "O", "O", "O", "O", "O", "O", "O", "O", "O", "O", "O", "O", "O", "O", "O", "O", "O", "O", "O", "O", "O", "Ti", "Ti", "Ti", "Ti", "Ti", "Ti", "Ti", "Ti", "Ti", "Ti", "Ti", "Ti", "Ti", "Pb", "Pb", "Pb", "Pb", "Pb", "Pb", "Pb", "Pb", "Pb", "Pb", "Pb", "Pb", "Pb"], "cell": [[5.564, 0.0, 0.0], [0.0, 5.564, 0.0], [0.0, 0.0, 47.778274]], "positions": [[1.390632, 1.329478, 47.792395], [1.391002, 1.391025, 8.078313], [1.353351, 1.38276, 16.151792], [4.173002, 1.390975, 8.078331], [4.136873, 1.397066, 16.152314], [1.382517, 4.110719, 47.787517], [1.390998, 4.173025, 8.078313], [1.353033, 4.17851, 16.152808], [4.172998, 4.172975, 8.078331], [4.135962, 4.165721, 16.151814], [5.567662, 5.548567, 2.038448], [5.56396, 5.563996, 10.097902], [5.548977, 5.561757, 18.167893], [2.777421, 2.766461, 2.038472], [2.78204, 2.781996, 10.097902], [2.767055, 2.779743, 18.163456], [1.383421, 1.352865, 4.052498], [1.391002, 1.391025, 12.117492], [1.343975, 1.375254, 20.17453], [4.180558, 1.35331, 4.050322], [4.173002, 1.390975, 12.117474], [4.118827, 1.373038, 20.191265], [1.398229, 4.135218, 4.052818], [1.390998, 4.173025, 12.117492], [1.351114, 4.164926, 20.177022], [4.165096, 4.134971, 4.04987], [4.172998, 4.172975, 12.117474], [4.129592, 4.151424, 20.177342], [-0.00046, -0.007617, 6.068616], [4e-05, 4e-06, 14.137063], [2.782446, 2.774421, 6.068567], [2.78196, 2.782004, 14.137063], [2.776025, 2.727469, 22.174848], [0.004269, 0.099354, 0.020077], [0.0, 0.0, 8.078322], [0.062051, 0.001526, 16.149535], [2.782, 2.782, 8.078322], [2.843454, 2.784175, 16.153821], [0.001723, 0.066311, 4.049696], [0.0, 0.0, 12.117483], [0.089073, 0.01607, 20.175635], [2.782982, 2.848321, 4.04974], [2.782, 2.782, 12.117483], [2.845979, 2.814509, 20.183772], [2.782959, 0.022861, 2.037569], [2.781977, 3.2e-05, 10.097902], [2.804907, 0.005957, 18.170214], [0.001675, 2.804744, 2.037547], [2.3e-05, 2.782032, 10.097902], [0.01595, 2.783257, 18.16067], [2.782617, 5.5734, 6.070611], [2.782023, 5.563968, 14.137063], [5.564362, 2.791385, 6.070568], [5.563977, 2.781968, 14.137063], [5.598869, 2.801604, 22.17603], [1.341139, 1.363604, 24.152482], [1.386644, 1.395378, 31.962489], [1.403765, 1.317829, 39.843577], [4.096018, 1.330722, 24.174326], [4.168644, 1.386622, 32.132043], [4.157818, 1.332052, 39.96902], [4.164627, 1.329946, 0.026427], [1.333794, 4.131709, 24.182493], [1.395356, 4.177378, 31.962489], [1.364444, 4.09741, 39.849014], [4.126409, 4.13902, 24.168463], [4.177356, 4.168622, 32.132043], [4.174164, 4.116144, 39.966281], [4.172656, 4.112658, 0.031993], [-0.059743, -0.060896, 26.140627], [0.11745, 0.000307, 34.013642], [0.055697, -0.098883, 41.885308], [2.679046, 2.711015, 26.138979], [2.66455, 2.782307, 34.013642], [2.709427, 2.681602, 41.885338], [1.34486, 1.355996, 28.162571], [1.386644, 1.395378, 36.064794], [1.407387, 1.311483, 43.883018], [4.10217, 1.328105, 28.078774], [4.168644, 1.386622, 35.895241], [4.148846, 1.308832, 43.827742], [1.31404, 4.103662, 28.142763], [1.395356, 4.177378, 36.064794], [1.364327, 4.090162, 43.881203], [4.129091, 4.141232, 28.085069], [4.177356, 4.168622, 35.895241], [4.186288, 4.09408, 43.826867], [5.466463, 5.561335, 22.173362], [5.437486, 5.516982, 30.079534], [5.44655, 5.563693, 37.946394], [5.531015, 5.46185, 45.828465], [2.808033, 2.734375, 30.078594], [2.89945, 2.781693, 37.946394], [2.800343, 2.681372, 45.828378], [0.104107, 0.045023, 24.169299], [0.0, 0.0, 32.047266], [-0.000282, 0.097683, 39.907603], [2.850863, 2.849045, 24.166169], [2.782, 2.782, 32.047266], [2.798575, 2.879485, 39.907971], [2.790331, 2.88151, 0.020293], [0.071476, 0.068915, 28.116035], [0.0, 0.0, 35.980018], [0.011177, 0.125555, 43.853835], [2.871465, 2.849111, 28.113486], [2.782, 2.782, 35.980018], [2.787422, 2.907647, 43.854277], [2.972052, 5.723807, 26.116241], [2.786169, 5.563542, 34.013642], [2.795264, 5.789774, 41.886252], [5.745211, 2.936787, 26.162162], [5.559831, 2.781542, 34.013642], [5.595612, 3.008285, 41.884998], [2.958993, 0.114871, 22.173591], [2.886931, 0.11472, 30.074097], [2.777831, 0.000458, 37.946394], [2.806097, 0.225466, 45.827907], [0.129219, 2.891345, 30.087845], [0.004169, 2.782458, 37.946394], [0.017722, 3.007263, 45.828245]]}}, "run_times": ["r²SCAN relaxation of a strained layer in the DFT code, 4 runs (20 atoms): 33 to 57 s each on 16 vCPUs (AMD EPYC, Intel Xeon).", "r²SCAN bands and permittivity of a strained layer in the DFT code, 2 runs (20 atoms): 102 s each on 16 vCPUs (Intel Xeon).", "r²SCAN, HSE06, dielectric-dependent hybrid and spin–orbit levels of a strained layer in the DFT code, 2 runs (20 atoms): 115 to 118 s each on 16 vCPUs (AMD EPYC, Intel Xeon).", "r²SCAN relaxation of the superlattice (120 atoms): 628 s on 16 vCPUs (Intel Xeon)."]}